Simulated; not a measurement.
{"formula": "CaLa2Ru", "space_group": "C2/m", "property": "electric field gradients and quadrupole couplings", "method": {"name": "r²SCAN", "program": "dft", "known_error": "In our tests on 74 crystals, 83 quadrupole couplings of various elements lay typically 10% from the measured ones, and within 25% four times in five, though small ones can be far off."}, "notes": ["The gradients are for atoms at rest. Vzz is the tensor's principal value of largest size. A coupling is the size of eQVzz/h, for the isotope's tabulated quadrupole moment Q (Stone, IAEA, INDC(NDS)-0833, 2021). A site's number counts its element's sites in the structure's order."], "caution": "Some of these results are doubtful; see the notes after them.", "structure": {"cell": {"a": 12.965, "b": 3.978, "c": 10.011, "beta": 90.2}, "sites": [["Ca", "4i", 0.1462, 0, 0.4295], ["La", "4i", 0.1473, 0, 0.0832], ["La", "4i", 0.4056, 0, 0.2474], ["Ru", "4i", 0.2296, 0, 0.7834]], "relaxed_in": "r²SCAN", "starting_structure": "a calculated one from the Alexandria database"}, "values": {"sites": {"Ca": {"Vzz_1e21_V_per_m2": 1.58, "asymmetry": 0.32, "isotope": "43Ca", "quadrupole_coupling_size_MHz": 1.56, "highest_NQR_line_MHz": 0.33}, "La1": {"Vzz_1e21_V_per_m2": 3.04, "asymmetry": 0.3, "Vzz_axis": "at 68° to its shortest bond (to Ru)", "isotope": "139La", "quadrupole_coupling_size_MHz": 15.1, "highest_NQR_line_MHz": 3.21}, "La2": {"Vzz_1e21_V_per_m2": -4.59, "asymmetry": 0.27, "Vzz_axis": "along c", "isotope": "139La", "quadrupole_coupling_size_MHz": 22.9, "highest_NQR_line_MHz": 4.86}, "Ru": {"Vzz_1e21_V_per_m2": -14.6, "asymmetry": 0.24, "isotope": "101Ru", "quadrupole_coupling_size_MHz": 162, "highest_NQR_line_MHz": 48.1}}}, "ground_state": {"method": "r²SCAN", "program": "dft", "energy_above_hull_meV_per_atom": 34, "magnetic_order": "none"}, "notes_on_the_results": {"notes": ["At Ca and Ru, a coarser mesh of k-points may change the gradient by up to a quarter, or by 0.04 × 10²¹ V/m² where it is small."]}, "run_times": {"this_property": ["r²SCAN single point with electric field gradients, 2 runs (8 atoms): 23 s (768 k-points) and 37 s (1,536 k-points) on 16 vCPUs (AMD EPYC)."]}}